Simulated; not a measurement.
{"material": "amorphous Al₆₁Si₂₅B₁₄ oxide", "nominal_atomic_percent": {"Al": 23.24, "B": 5.33, "O": 61.9, "Si": 9.52}, "how_its_cells_were_made": "The learned potential PET-MAD-S 1.6 cooled 6 melts of about 100 atoms (starting temperature 3600 to 4300 K) at 100 to 120 K/ps, with its pressure corrected to DFT's, to 45% of their starting temperature, and then to 300 K in a few ps. VASP, in r²SCAN+rVV10 without spin, then relaxed each glass's atoms and volume at 0 K. Springs kept the hot anions from pairing. So fast a quench leaves more disorder than a real glass has, and the composition may really crystallise or unmix.", "cell": "Number 5 of 6. One cell's values scatter about the glass's.", "atoms_in_the_cell": {"Al": 23, "B": 5, "O": 62, "Si": 10}, "structure": {"method": "A learned potential's quench, last relaxed in r²SCAN+rVV10 by our DFT code.", "cubic_cell_side_angstrom": 10.8, "positions_angstrom": {"Al": [[10.46, 8.33, 6.77], [0.81, 7.24, 9.62], [6.4, 9.74, 1.51], [8.45, 4.8, 5.29], [8.44, 10.73, 6.86], [2.2, 1.9, 3.31], [2.47, 9.42, 7.27], [0.79, 0.56, 6.06], [9.55, 5.75, 7.9], [3.96, 0.92, 5.75], [8.89, 10.0, 3.14], [7.4, 7.73, 6.8], [1.33, 4.06, 6.83], [8.64, 7.79, 0.52], [2.02, 4.85, 1.89], [8.77, 3.36, 9.62], [10.04, 5.34, 0.07], [8.95, 10.45, 0.22], [6.72, 1.08, 9.82], [6.15, 4.34, 9.51], [3.21, 4.02, 4.57], [0.1, 2.14, 0.42], [1.66, 7.81, 1.98]], "B": [[10.6, 8.03, 4.24], [4.43, 0.34, 8.53], [7.67, 9.31, 8.92], [3.91, 4.03, 8.06], [10.71, 1.23, 3.15]], "O": [[4.55, 3.75, 9.18], [6.79, 8.13, 0.72], [5.7, 6.63, 6.51], [4.98, 6.63, 1.75], [7.1, 2.84, 9.97], [4.43, 4.28, 6.8], [4.91, 10.75, 4.65], [0.81, 2.35, 6.69], [0.78, 1.06, 4.23], [1.37, 2.71, 10.18], [4.44, 4.98, 3.82], [7.4, 0.25, 5.54], [5.1, 0.65, 9.66], [6.12, 5.83, 10.37], [3.16, 0.95, 2.27], [6.75, 4.64, 7.91], [0.58, 1.88, 2.12], [8.59, 9.08, 9.9], [10.17, 7.18, 10.67], [10.57, 7.17, 8.09], [2.59, 6.4, 2.62], [0.81, 5.36, 9.78], [10.06, 0.8, 10.61], [2.23, 9.28, 2.61], [0.26, 7.48, 5.34], [3.34, 2.27, 4.8], [6.72, 4.57, 5.25], [0.68, 9.7, 6.98], [3.61, 8.34, 6.47], [2.24, 3.65, 3.08], [0.06, 7.41, 2.93], [4.76, 9.71, 1.81], [8.79, 8.96, 6.77], [2.06, 8.27, 8.77], [2.79, 10.11, 0.19], [3.55, 10.04, 8.61], [7.08, 9.87, 3.24], [1.9, 7.74, 0.24], [7.25, 0.18, 0.49], [9.83, 0.88, 6.45], [4.51, 7.55, 4.14], [8.47, 6.25, 6.55], [9.76, 3.51, 0.26], [10.51, 4.42, 7.31], [9.05, 9.26, 1.54], [2.09, 4.84, 5.56], [9.16, 2.42, 8.25], [9.1, 3.24, 5.61], [9.34, 5.48, 3.97], [4.65, 1.02, 7.36], [9.45, 0.8, 3.02], [7.6, 10.71, 8.53], [4.43, 7.97, 10.25], [0.27, 5.22, 1.72], [6.92, 8.34, 8.38], [6.28, 8.7, 5.57], [9.8, 9.11, 4.25], [2.5, 0.08, 6.15], [2.5, 4.17, 8.27], [2.82, 4.66, 0.37], [8.89, 5.14, 9.43], [8.77, 6.22, 1.51]], "Si": [[3.24, 10.26, 1.76], [9.93, 6.01, 2.63], [4.2, 6.37, 3.1], [5.94, 4.94, 6.58], [9.92, 2.59, 6.84], [3.04, 8.84, 10.01], [5.51, 7.1, 0.3], [4.83, 7.8, 5.69], [1.95, 4.16, 9.92], [6.36, 10.19, 4.73]]}}, "density": {"method": "The volume that VASP's r²SCAN+rVV10 gave after the learned potential's quench.", "known_error": "It was 4% from the measured density (root mean square) in 45 oxide glasses and dense films.", "g_per_cm3": 2.57}, "thermal_conductivity": {"method": "Calculated by the harmonic theory of Allen and Feldman, in r²SCAN+rVV10 without spin, by our plane-wave PAW DFT code. That relaxed the cell's atoms again at its volume, to 0.003 eV/Å, and found its force constants by perturbation theory, at 500 eV and Γ. They were interpolated to 4×4×4 wavevectors, with the long-ranged forces of the Born charges. A mode's diffusivity sums its couplings to the others by the heat flux, and we gave that sum's delta function a Gaussian's standard deviation of 1.6 meV, which is four spacings of the lower half of the modes. The modes have Bose–Einstein statistics, and the structure is frozen at every temperature. Anharmonicity, the long free paths of sound waves, any electrons' heat and a film's interfaces are left out.", "known_error": "It usually reads low, and it failed its check on films. For about 55 bulk oxide glasses at room temperature, it gave a median 0.8 of the measured value, and 0.65 to 1.1 for eight in ten. About a quarter of those were measured as diffusivities, which we multiplied by our own heat capacities. For 19 oxide and nitride films the median was 0.8 too, but that range was 0.5 to 1.6, and it predicted the changes between one laboratory's films no better than assuming none. In–Zn and In–Ga–Zn oxides read 0.45 to 0.75, and no oxide of Hf or Zr could be checked. Other temperatures are nearly unchecked, and the cold values can be much lower still, as Si₃N₄'s was at 100 K.", "at_300_k_w_per_m_k": 1.01, "along_x_y_and_z_at_300_k_w_per_m_k": [0.993, 0.936, 1.1], "by_temperature_w_per_m_k": {"100 K": 0.448, "150 K": 0.658, "200 K": 0.812, "250 K": 0.926, "300 K": 1.01, "400 K": 1.12, "500 K": 1.19, "600 K": 1.23}}, "dielectric_response": {"method": "Perturbation theory in r²SCAN+rVV10 by our DFT code, on a shifted 2×2×2 mesh, with the ions' part from the harmonic modes at Γ. One soft mode can dominate that part in a cell.", "known_error": "These weren't themselves checked against measurements. In 356 oxide cells both constants were a median 2% above those of a method in VASP, whose static constant erred by about 25% against measured oxides. That one was 1.6 to 1.8 times too high for five of nine films with much La or Zr, and only 0.4 to 0.6 of the four highest measured constants, those of Nb₂O₅, SrTa₂O₆, LaLuO₃ and a bismuth borate.", "electronic_dielectric_constant": 2.42, "static_dielectric_constant": 5.54, "mean_born_charges_e": {"Al": 2.69, "B": 2.06, "O": -1.68, "Si": 3.19}}, "run_times": ["r²SCAN+rVV10 relaxation, perturbation theory with a field and Allen–Feldman sums in our DFT code (100 atoms): 277 s on 16 vCPUs (AMD EPYC)."]}